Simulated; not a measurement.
{"formula": "ScTiGe", "space_group": "I4/mmm", "property": "electric field gradients and quadrupole couplings", "method": {"name": "r²SCAN", "program": "dft", "known_error": "In our tests on 74 crystals, none a known magnet or with a U, 83 quadrupole couplings lay typically 10% from the measured ones, but small ones can be far off, and in four salts with nearly degenerate d orbitals Fe's Mössbauer splittings were mostly 1.6 to 3 times too large."}, "notes": ["The gradients are for atoms at rest. Vzz is the tensor's principal value of largest size. A coupling is the size of eQVzz/h, for the isotope's tabulated quadrupole moment Q (Stone, IAEA, INDC(NDS)-0833, 2021).", "The gradients are those of the magnetic state, whose order, uneven filling of the orbitals or slight distortion can give a site a gradient or an asymmetry that the structure's symmetry forbids. Where it makes a site's atoms differ, the largest is given. An NQR line leaves out the hyperfine field of that order, which would split it.", "The remaining notes are on the crystal's structure and ground state.", "r²SCAN can give a metal moments that are too large, or that the real one lacks, and can choose the wrong order."], "caution": "Some of these results are doubtful; see the notes after them.", "structure": {"cell": {"a": 3.91, "c": 14.681}, "sites": [["Sc", "4e", 0, 0, 0.175], ["Ti", "4c", 0, 0.5, 0], ["Ge", "4e", 0, 0, 0.3689]], "relaxed_in": "r²SCAN", "starting_structure": "a calculated one from the Alexandria database"}, "values": {"sites": {"Sc": {"Vzz_1e21_V_per_m2": -1.79, "asymmetry": 0.0, "Vzz_axis": "along c (towards a neighbouring Ge)", "isotope": "45Sc", "quadrupole_coupling_size_MHz": 9.53, "highest_NQR_line_MHz": 2.04}, "Ti": {"Vzz_1e21_V_per_m2": 0.76, "asymmetry": 0.61, "isotope": "49Ti", "quadrupole_coupling_size_MHz": 4.52, "highest_NQR_line_MHz": 0.93}, "Ge": {"Vzz_1e21_V_per_m2": -0.96, "asymmetry": 0.0, "isotope": "73Ge", "quadrupole_coupling_size_MHz": 4.57, "highest_NQR_line_MHz": 0.761}}}, "ground_state": {"method": "r²SCAN", "program": "dft", "energy_above_hull_meV_per_atom": 17, "magnetic_order": "ferromagnetic"}, "notes_on_the_results": {"notes": ["At Ti and Ge, a coarser mesh of k-points may change the gradient by up to a quarter, or by 0.04 × 10²¹ V/m² where it is small.", "The remaining notes are on the crystal's structure and ground state.", "The crystal lies 17 meV per atom above another structure of this formula, one built by analogy with a form of LuTiGe, in space group P4/nmm."]}, "run_times": {"this_property": ["r²SCAN single point with electric field gradients, 2 runs (6 atoms, spin-polarised): 28 s (1,728 k-points) and 55 s (3,888 k-points) on 16 vCPUs (AMD EPYC)."]}}